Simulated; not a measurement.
{"formula": "C16H22O10Pb2", "space_group": "P-1", "property": "electric field gradients and quadrupole couplings", "method": {"name": "r²SCAN+rVV10", "program": "dft", "known_error": "In our tests on 74 crystals, 83 quadrupole couplings of various elements lay typically 10% from the measured ones, and within 25% four times in five, though small ones can be far off."}, "notes": ["The gradients are for atoms at rest. Vzz is the tensor's principal value of largest size. A coupling is the size of eQVzz/h, for the isotope's tabulated quadrupole moment Q (Stone, IAEA, INDC(NDS)-0833, 2021). A site's number counts its element's sites in the structure's order.", "Spin–orbit coupling is left out, which can move the gradients at and beside Pb. In our tests it moved some heavy elements' by next to nothing, and Bi's in Bi₂Se₃ by over half.", "We haven't compared a gradient at Pb with measurement, so the known error doesn't cover it.", "Our tests had no ²H. Where water or a CH₃, NH₃ or NH₄ group turns, a measured coupling is an average, and can be far smaller.", "The remaining notes are on the crystal's structure and ground state.", "The gap in r²SCAN+rVV10 is typically 20 to 30% too narrow, by our tests.", "With spin–orbit coupling a gap in r²SCAN+rVV10 is usually too narrow, so it needn't be nearer the real one than the gap without."], "caution": "Some of these results are doubtful; see the notes after them.", "values": {"sites": {"Pb": {"Vzz_1e21_V_per_m2": -26.3, "asymmetry": 0.51}, "H1": {"Vzz_1e21_V_per_m2": 2.84, "asymmetry": 0.02, "isotope": "2H", "quadrupole_coupling_size_MHz": 0.197, "highest_NQR_line_MHz": 0.149}, "H2": {"Vzz_1e21_V_per_m2": 2.8, "asymmetry": 0.02, "isotope": "2H", "quadrupole_coupling_size_MHz": 0.194, "highest_NQR_line_MHz": 0.146}, "H3": {"Vzz_1e21_V_per_m2": 2.7, "asymmetry": 0.03, "isotope": "2H", "quadrupole_coupling_size_MHz": 0.186, "highest_NQR_line_MHz": 0.141}, "H4": {"Vzz_1e21_V_per_m2": 2.83, "asymmetry": 0.03, "isotope": "2H", "quadrupole_coupling_size_MHz": 0.196, "highest_NQR_line_MHz": 0.148}, "H5": {"Vzz_1e21_V_per_m2": 2.78, "asymmetry": 0.02, "isotope": "2H", "quadrupole_coupling_size_MHz": 0.192, "highest_NQR_line_MHz": 0.145}, "H6": {"Vzz_1e21_V_per_m2": 2.85, "asymmetry": 0.08, "isotope": "2H", "quadrupole_coupling_size_MHz": 0.197, "highest_NQR_line_MHz": 0.152}, "H7": {"Vzz_1e21_V_per_m2": 2.86, "asymmetry": 0.02, "isotope": "2H", "quadrupole_coupling_size_MHz": 0.198, "highest_NQR_line_MHz": 0.149}, "H8": {"Vzz_1e21_V_per_m2": 2.79, "asymmetry": 0.04, "isotope": "2H", "quadrupole_coupling_size_MHz": 0.193, "highest_NQR_line_MHz": 0.146}, "H9": {"Vzz_1e21_V_per_m2": 2.75, "asymmetry": 0.02, "isotope": "2H", "quadrupole_coupling_size_MHz": 0.19, "highest_NQR_line_MHz": 0.144}, "H10": {"Vzz_1e21_V_per_m2": 2.94, "asymmetry": 0.15, "isotope": "2H", "quadrupole_coupling_size_MHz": 0.203, "highest_NQR_line_MHz": 0.16}, "H11": {"Vzz_1e21_V_per_m2": 2.71, "asymmetry": 0.02, "isotope": "2H", "quadrupole_coupling_size_MHz": 0.187, "highest_NQR_line_MHz": 0.141}, "C1": {"Vzz_1e21_V_per_m2": 4.08, "asymmetry": 0.45}, "C2": {"Vzz_1e21_V_per_m2": 0.73, "asymmetry": 0.92}, "C3": {"Vzz_1e21_V_per_m2": 0.67, "asymmetry": 0.15}, "C4": {"Vzz_1e21_V_per_m2": 4.24, "asymmetry": 0.48}, "C5": {"Vzz_1e21_V_per_m2": 1.77, "asymmetry": 0.24}, "C6": {"Vzz_1e21_V_per_m2": 1.99, "asymmetry": 0.42}, "C7": {"Vzz_1e21_V_per_m2": 0.98, "asymmetry": 0.97}, "C8": {"Vzz_1e21_V_per_m2": -3.13, "asymmetry": 0.36}, "O1": {"Vzz_1e21_V_per_m2": -12.2, "asymmetry": 0.41, "Vzz_axis": "at 87° to its shortest bond (to C)", "isotope": "17O", "quadrupole_coupling_size_MHz": 7.56, "highest_NQR_line_MHz": 2.2}, "O2": {"Vzz_1e21_V_per_m2": -10.0, "asymmetry": 0.88, "Vzz_axis": "at 87° to its shortest bond (to C)", "isotope": "17O", "quadrupole_coupling_size_MHz": 6.2, "highest_NQR_line_MHz": 1.67}, "O3": {"Vzz_1e21_V_per_m2": 9.75, "asymmetry": 0.77, "Vzz_axis": "towards a neighbouring C", "isotope": "17O", "quadrupole_coupling_size_MHz": 6.03, "highest_NQR_line_MHz": 1.66}, "O4": {"Vzz_1e21_V_per_m2": -10.6, "asymmetry": 0.81, "Vzz_axis": "at 88° to its shortest bond (to C)", "isotope": "17O", "quadrupole_coupling_size_MHz": 6.55, "highest_NQR_line_MHz": 1.79}, "O5": {"Vzz_1e21_V_per_m2": 14.6, "asymmetry": 0.68, "Vzz_axis": "at 48° to the line to its nearest atom, an H", "isotope": "17O", "quadrupole_coupling_size_MHz": 9.03, "highest_NQR_line_MHz": 2.52}}}, "structure": {"cell": {"a": 7.42, "b": 7.448, "c": 10.014, "alpha": 93.65, "beta": 100.36, "gamma": 115.95}, "sites": [["Pb", "2i", 0.2078, 0.3639, 0.0552], ["H", "2i", 0.0616, 0.9761, 0.4152], ["H", "2i", 0.0385, 0.1666, 0.3295], ["H", "2i", 0.1273, 0.6185, 0.3261], ["H", "2i", 0.1315, 0.6677, 0.5024], ["H", "2i", 0.272, 0.1492, 0.3519], ["H", "2i", 0.2509, 0.471, 0.6415], ["H", "2i", 0.2815, 0.837, 0.7267], ["H", "2i", 0.3198, 0.845, 0.4273], ["H", "2i", 0.3254, 0.985, 0.8844], ["H", "2i", 0.3646, 0.2689, 0.7561], ["H", "2i", 0.467, 0.0431, 0.1633], ["C", "2i", 0.019, 0.9215, 0.1971], ["C", "2i", 0.1053, 0.0615, 0.3321], ["C", "2i", 0.2281, 0.6839, 0.4292], ["C", "2i", 0.3127, 0.6985, 0.903], ["C", "2i", 0.36, 0.4848, 0.5787], ["C", "2i", 0.3654, 0.5868, 0.4663], ["C", "2i", 0.3691, 0.8811, 0.8335], ["C", "2i", 0.492, 0.3984, 0.6122], ["O", "2i", 0.1216, 0.9471, 0.1073], ["O", "2i", 0.1274, 0.5936, 0.9101], ["O", "2i", 0.165, 0.222, 0.8247], ["O", "2i", 0.4492, 0.6488, 0.9563], ["O", "2i", 0.4904, 0.2986, 0.7219]], "relaxed_in": "r²SCAN+rVV10", "starting_structure": "a measured one from the Crystallography Open Database"}, "ground_state": {"method": "r²SCAN+rVV10", "program": "dft", "energy_above_hull_meV_per_atom": 100, "magnetic_order": "none"}, "notes_on_the_results": {"notes": ["By Löwdin's projections, O1's p orbital along the axis of Vzz holds 1.79 electrons, and the two across it 1.50 each on average; O4's p orbital along the axis of Vzz holds 1.77 electrons, and the two across it 1.52 each on average; O5's p orbital along the axis of Vzz holds 1.34 electrons, and the two across it 1.76 each on average. These counts move charge from anions to cations, so they compare only between sites with like neighbours, and to about 0.03 electron. In our tests such counts followed large changes of a gradient, but not always those of about 10%.", "Where the asymmetry is near 1, Vzz's sign and axis say little."]}, "run_times": {"this_property": ["r²SCAN+rVV10 single point with electric field gradients (50 atoms, 90 k-points): 22 s on 16 vCPUs (AMD EPYC).", "r²SCAN+rVV10 single point (50 atoms, 90 k-points): 22 s on 16 vCPUs (AMD EPYC).", "Together these used 12 vCPU-minutes."]}}